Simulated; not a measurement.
{"formula": "SrGaGeH", "space_group": "P3m1", "property": "spin–orbit splittings at the band edges", "method": {"name": "r²SCAN with spin–orbit coupling", "program": "dft", "known_error": "In our tests on 11 semiconductors with no atom heavier than tellurium, r²SCAN's split-off energies were typically 5% under the measured ones (in Carrier and Wei, arXiv:cond-mat/0403409), while its gaps are usually too narrow, and its spin splittings have had only one test against measurement (Sakano et al., arXiv:1205.3005)."}, "notes": ["The bands, and so the gap, were made self-consistent with spin–orbit coupling, with no atom moved."], "structure": {"cell": {"a": 4.212, "c": 4.993}, "sites": [["Sr", "1a", 0, 0, 0], ["Ga", "1b", "1/3", "2/3", 0.4447], ["Ge", "1c", "2/3", "1/3", 0.562], ["H", "1b", "1/3", "2/3", 0.0981]], "relaxed_in": "r²SCAN", "starting_structure": "a calculated one from the Materials Project"}, "values": {"r²SCAN_gap_without_the_coupling_eV": 0.85, "r²SCAN_gap_with_the_coupling_eV": 0.8, "valence_top_at": "A", "conduction_bottom_at": "M", "valence_split_off_energy_eV": 0.18, "valence_spin_splitting_meV": 0, "valence_spin_splitting_coefficient_α_eV_Å": "under 0.05", "conduction_spin_splitting_meV": 0, "conduction_spin_splitting_coefficient_α_eV_Å": 0.22}, "ground_state": {"method": "r²SCAN", "program": "dft", "energy_above_hull_meV_per_atom": 0, "magnetic_order": "none"}, "notes_on_the_results": {"notes": ["Without the coupling, the valence edge at A has three levels within 20 meV. With it, the second pair of levels there lies 23 meV lower than the first, and the third 194 meV lower. That fits one threefold level which the crystal field has split, with a split-off energy of 181 meV, though the levels' orbitals weren't examined.", "Without the coupling, the conduction edge isn't a threefold level that lies clear of the other bands, so it gets no split-off energy.", "Spins at the valence edge: the band's two branches lie within 1 meV of each other. Near A they have no splitting that is linear in k, or one with a coefficient under 0.05 eV Å.", "Spins at the conduction edge: the band's two branches lie within 1 meV of each other. Near M they part by 2αk, with a linear coefficient α of 0.22 eV Å along [0 1 0] and next to nothing across it. The spins keep mostly to one axis, roughly along [2 1 −1]. Their component along it makes up 96% of their squared length, with each direction of k weighted by its splitting squared. By the same measure, Rashba's pattern makes up 47%. The points that are equivalent to it, or nearly, have other axes, and over them all the share is 42%.", "The remaining notes are on the crystal's structure and ground state.", "At its size, the gap in r²SCAN is typically 20 to 40% too narrow, by our tests, and can be under half the real one."]}, "run_times": {"this_property": ["r²SCAN+SOC single point with band energies (4 atoms, 243 k-points, with a search for the band edges over many further k-points): 8 s on 16 vCPUs (AMD EPYC)."]}}